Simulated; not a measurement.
{"formula": "Pb2GaAlS5", "space_group": "Cmc2_1", "property": "Bader charges", "method": {"name": "r²SCAN, with Bader's analysis of the density", "program": "our DFT code", "known_error": "In our tests on over 100 crystals, our DFT code's and VASP's mean charges of an element differed by 0.01 e in the median, and by about 0.3 e at most, in perchlorates, where our DFT code's match a calculation with all the electrons."}, "notes": ["Sites are numbered by element in the order of the structure's list, and are given only where an element's atoms differ by 0.05 e or more.", "A Bader charge is not an oxidation state: in a salt it's usually smaller, and in an alloy it also counts how the atoms share the space.", "Our own script averages the atoms' charges, and gives any maximum of the density on a bond between two like atoms of a non-metal or metalloid to those atoms.", "The values leave out spin–orbit coupling.", "The remaining notes are on the crystal's structure and ground state.", "Without spin–orbit coupling, the gap in r²SCAN of a compound of Pb, Bi or Po can be far wider than the real one, as it is in PbTe and Bi₂Te₃.", "With spin–orbit coupling a gap in r²SCAN is usually too narrow, so it needn't be nearer the real one than the gap without."], "structure": {"cell": {"a": 3.717, "b": 17.232, "c": 12.631}, "sites": [["Pb", "4a", 0, 0.1276, 0], ["Pb", "4a", 0, 0.1329, 0.3513], ["Ga", "4a", 0, 0.4403, 0.114], ["Al", "4a", 0, 0.2039, 0.7081], ["S", "4a", 0, 0.0548, 0.7216], ["S", "4a", 0, 0.294, 0.337], ["S", "4a", 0, 0.3097, 0.0772], ["S", "4a", 0, 0.3422, 0.693], ["S", "4a", 0, 0.4924, 0.4647]], "relaxed_in": "r²SCAN", "starting_structure": "a calculated one from the Alexandria database"}, "values": {"mean_charges_e": {"Pb": 1.1, "Ga": 1.3, "Al": 2.33, "S": -1.17}, "charges_of_unlike_sites_e": {"Pb1": 1.13, "Pb2": 1.07, "S1": -1.07, "S2": -1.32, "S3": -1.31, "S4": -1.17, "S5": -0.96}, "mean_basin_volumes_Å3": {"Pb": 24.3, "Ga": 12.2, "Al": 5.1, "S": 27.3}}, "ground_state": {"method": "r²SCAN", "program": "our DFT code", "energy_above_hull_meV_per_atom": 50, "magnetic_order": "none"}, "run_times": {"this_property": ["Our DFT code, r²SCAN single point with Bader charges (18 atoms, 120 k-points): 1.8 min on 4 vCPUs (Intel Xeon)."]}}